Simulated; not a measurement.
{"formula": "Rb3KBr4", "space_group": "Pm-3m", "property": "relaxed structure and formation energy", "method": {"name": "r²SCAN+rVV10", "program": "dft"}, "notes": ["A learned potential took the relaxation's first steps, and DFT finished it. No distortion of lower symmetry was looked for, except any that an order of spins or orbitals brings, so the crystal may be unstable against one.", "The hull is built from a list of measured and predicted phases of these elements, in the same method. Most of those were relaxed by a learned potential and then loosely by DFT, which in a few left the potential's cell as it was.", "A label such as Br1 counts that element's sites, in the structure's order.", "The formation energy is relative to bcc Rb, bcc K and solid Br₂.", "The gap of a halide in r²SCAN+rVV10 is typically 25 to 35% too narrow, by our tests."], "values": {"formation_energy_eV_per_atom": -1.975, "energy_above_hull_meV_per_atom": 9, "cohesive_energy_eV_per_atom": 3.14, "band_gap_eV": 4.88, "gap_is_direct": true, "least_direct_gap_eV": 4.88, "density_g_per_cm3": 3.28, "volume_Å3_per_atom": 38.97, "magnetic_order": "none", "dimensions_of_bonding": 3, "is_polar": false, "nearest_neighbours_Å": {"K–Br": 3.39, "Rb–Br": 3.39}, "neighbours": {"Rb": "6 Br at 3.39 Å [RbBr₆ octahedron]", "K": "6 Br at 3.39 Å [KBr₆ octahedron]", "Br1": "6 Rb at 3.39 Å", "Br2": "4 Rb at 3.39 Å and 2 K at 3.39 Å"}, "lowest_mixture_of_other_formulas": [{"formula": "RbBr", "space_group": "Pm-3m", "share_of_atoms": 0.75, "formation_energy_eV_per_atom": -1.985, "structure_is_from": "the Materials Project"}, {"formula": "KBr", "space_group": "Fm-3m", "share_of_atoms": 0.25, "formation_energy_eV_per_atom": -1.979, "structure_is_from": "the Materials Project"}], "energy_above_that_mixture_meV_per_atom": 9}, "structure": {"cell": {"a": 6.781}, "sites": [["Rb", "3c", 0, 0.5, 0.5], ["K", "1a", 0, 0, 0], ["Br", "1b", 0.5, 0.5, 0.5], ["Br", "3d", 0.5, 0, 0]], "relaxed_in": "r²SCAN+rVV10", "before_relaxation": {"source": "a calculated one from the Open Quantum Materials Database", "space_group": "Pm", "cell": {"a": 6.924, "b": 6.923, "c": 6.925, "beta": 90}, "sites": [["Rb", "1a", 0, 0, 0], ["Rb", "1a", 0.5, 0, 0.4901], ["Rb", "1b", 0.0136, 0.5, 0.5], ["K", "1b", 0.5133, 0.5, 0.9903], ["Br", "1a", 0.5003, 0, 0.9899], ["Br", "1a", 0.9999, 0, 0.5001], ["Br", "1b", 0.0134, 0.5, 0.9998], ["Br", "1b", 0.5137, 0.5, 0.4901]]}}, "notes_on_the_results": {"notes": ["The crystal's relaxation began in space group Pm with 8 atoms in the primitive cell, and ended within 0.03 Å of the higher symmetry of space group Pm-3m.", "The RbBr in the mixture lies 3 meV per atom below its usual form, which is in space group Fm-3m (COD 9009737).", "Another structure of this formula, one from Alexandria in space group Cmmm, lies 3 meV per atom below the crystal, which counts as a tie, and has nearly the same volume.", "No moments survive from a start with parallel spins.", "The band gap is direct, at Γ."], "on_the_method": {"known_error": "On compounds with a large volume per atom in our tests, it missed measured formation enthalpies by 0.06 eV per atom and volumes by 1.7% on average. Its competing phases and elements may have used any of our builds. Put on one zero, their energies agreed within 0.13 meV per atom in nine of ten, but about one magnetic run in fifty ended in another state."}}, "run_times": {"relaxation_and_ground_state": ["The learned potential PET-MAD, first guess at the structure, which DFT may not use (8 atoms): 13 s on 4 vCPUs (Intel Xeon).", "r²SCAN+rVV10 single point (8 atoms, 36 k-points, spin-polarised): 23 s on 4 vCPUs (Intel Xeon).", "r²SCAN+rVV10 relaxation, 2 runs (8 atoms): 12 s (36 k-points, 6 steps) and 13 s (128 k-points, 2 steps) on 16 vCPUs (Intel Xeon).", "r²SCAN+rVV10 single point with band energies (8 atoms, 36 k-points, bands at 84 k-points): 12 s on 16 vCPUs (Intel Xeon).", "r²SCAN+rVV10 single point with band energies (8 atoms, 36 k-points, bands at 5 k-points): 12 s on 4 vCPUs (Intel Xeon).", "Together these used 13 vCPU-minutes."]}}